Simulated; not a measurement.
{"material": "amorphous B₀.₇Ga₀.₃O₁.₅ on monolayer MoS₂", "family": "amorphous insulators on monolayer channels", "design": {"channel": "MoS2", "host": "B", "guest": "Ga", "share": 0.3, "nitrogen": 0}, "what": "one periodic stack of amorphous B₀.₇Ga₀.₃O₁.₅ and monolayer MoS₂, with two interfaces", "formula": "Ga17Mo12B39H8O88S24", "method": "A stack is periodic, with one perfect trigonal prismatic sheet of 12 formula units between the two faces of a film of the insulator. The film was melted and quenched alone by the learned potential PET-MAD, with every mass set to 25 u, and four hydrogens on each face, which extra anions balance (two H₂O in an oxide). Restraints kept it within 21 Å, the anions apart, and each hydrogen on an anion near its face. That potential, with D3's dispersion, laid the sheet on the film and set the stack's height. Then r²SCAN+rVV10 relaxed its atoms for up to about eight steps at Γ, and r²SCAN at one other k-point lined up the sheet and the film's middle by the potentials at their atoms. The insulator's edges are medians over 6 cells of the glass alone, which PET-MAD quenched and r²SCAN relaxed. They are from PBE0 with 1/ε∞ of exact exchange, in one snapshot of PET-MAD's zero-point and 300 K vibrations. The sheet is cut from the 2H crystal, as r²SCAN+rVV10 relaxes that. Its edges are the free sheet's in HSE06, each moved as spin–orbit coupling moves r²SCAN's. The code is our DFT code, but for the crystal, the spin–orbit shifts and the glass's ε∞, which are VASP's.", "check_against_measurements": {"summary": "This method failed its check, against 20 barriers for holes by photoemission on MoS₂ and WS₂ of one or more layers. A change of insulator was 1.31 eV off (root mean square), where 0.5 was allowed and predicting no change gives 1.28. The values were 1.0 eV off, and the worst, one each of TiO₂ and ZnO, 2.5 eV. Three changes of channel on silica were 0.95 eV off, against 0.57. Six conduction edges by internal photoemission were from 0.4 eV too low to 1.4 eV too high. These figures are from before hydrogen was tethered to the anions in the melt. The channel's gap, which the barrier for electrons subtracts, is unchecked, as are the density, the permittivity and the bonds.", "properties": {}}, "caveats": ["The barriers rest on the dipoles of the film's faces, which the potential and the assumed amount of hydrogen set, and the standard errors leave that out. The potential feels no long-range field, and nothing keeps a film unpolarised. So a stack's barriers are for the film's middle, between faces whose own can differ by 2 eV. An insulator that is grown on a sheet may meet it quite differently, and its screening of the sheet's gap isn't included.", "A stack has a gap if r²SCAN gives it over 0.3 eV at its one k-point. The others are averaged in, and the mean is unsound if they are the majority.", "By our own rule, a cell is partly crystallised if its cations' strongest Bragg peak is over half a perfect crystal's. Glassy ones have 0.15 to 0.4 of it, and some lie between.", "The hybrid's gaps of these glasses can miss those of real films by about 2 eV either way. Silica's is 9.9 eV against a measured 8.9 (Afanas'ev and Stesmans, 2000).", "The quick quench leaves defects in some films, such as molecules of water, or silicon with under four anions."], "this_stack": {"electron_barrier_ev": 2.608, "hole_barrier_ev": 3.307, "r2scan_gap_at_one_k_point_ev": 2.144}, "mean_of_all_stacks": {"electron_barrier_ev": 2.111, "hole_barrier_ev": 3.804, "percent_with_a_gap": 93.75}, "partly_crystallised": false, "strongest_bragg_peak_of_the_cations": 0.148, "closest_pair_across_without_hydrogen": {"atoms": "S–O", "angstrom": 3.05}, "hydrogens_on_no_anion": 0, "oxygens_with_two_or_more_hydrogens": 1, "quench_ps": 15.0, "structure_from_learned_potential": {"lattice_angstrom": [[11.0, 0.0, 0.0], [-5.5, 9.526, 0.0], [0.0, 0.0, 27.209]], "sites_fractional": [["Mo", 0.1699, 0.6659, 0.0594], ["S", 0.837, 0.333, 0.0021], ["S", 0.8375, 0.333, 0.1163], ["Mo", 0.3363, 0.998, 0.0597], ["S", 0.0039, 0.6655, 0.0022], ["S", 0.0034, 0.666, 0.1164], ["Mo", 0.1703, 0.1644, 0.0588], ["S", 0.8373, 0.8317, 0.002], ["S", 0.8372, 0.8324, 0.1164], ["Mo", 0.337, 0.4986, 0.0591], ["S", 0.0041, 0.1651, 0.002], ["S", 0.0042, 0.1656, 0.116], ["Mo", 0.5032, 0.8323, 0.0593], ["S", 0.1705, 0.4999, 0.0021], ["S", 0.1703, 0.499, 0.1162], ["Mo", 0.5039, 0.3315, 0.059], ["S", 0.1707, 0.9981, 0.0022], ["S", 0.1697, 0.9989, 0.1164], ["Mo", 0.6706, 0.6653, 0.0593], ["S", 0.3371, 0.3317, 0.0018], ["S", 0.3366, 0.3308, 0.1156], ["Mo", 0.8376, 0.9985, 0.059], ["S", 0.5038, 0.6658, 0.0024], ["S", 0.5037, 0.6657, 0.1161], ["Mo", 0.6707, 0.1662, 0.0592], ["S", 0.3363, 0.832, 0.0023], ["S", 0.3367, 0.832, 0.1168], ["Mo", 0.8372, 0.4993, 0.0593], ["S", 0.5029, 0.1633, 0.0028], ["S", 0.5037, 0.1657, 0.1166], ["Mo", 0.0038, 0.8319, 0.0592], ["S", 0.6707, 0.4987, 0.002], ["S", 0.67, 0.4988, 0.1163], ["Mo", 0.0037, 0.3321, 0.059], ["S", 0.6704, 0.9991, 0.002], ["S", 0.6712, 0.0005, 0.1159], ["O", 0.7537, 0.091, 0.5813], ["Ga", 0.7515, 0.7837, 0.5438], ["O", 0.0919, 0.8282, 0.4629], ["O", 0.6784, 0.3986, 0.3902], ["B", 0.0133, 0.6272, 0.3526], ["O", 0.3913, 0.4898, 0.2132], ["O", 0.1948, 0.1084, 0.3085], ["O", 0.8071, 0.8366, 0.4791], ["B", 0.5237, 0.42, 0.7101], ["O", 0.5635, 0.9836, 0.7926], ["O", 0.6039, 0.9166, 0.3425], ["O", 0.252, 0.4811, 0.7065], ["O", 0.7694, 0.8356, 0.3375], ["Ga", 0.0107, 0.8835, 0.6171], ["O", 0.8626, 0.8966, 0.7945], ["O", 0.2999, 0.3269, 0.6362], ["B", 0.4432, 0.6348, 0.5286], ["B", 0.8189, 0.3467, 0.4876], ["O", 0.269, 0.1045, 0.7146], ["B", 0.3616, 0.4972, 0.7344], ["O", 0.7911, 0.458, 0.4868], ["Ga", 0.0831, 0.4235, 0.7391], ["O", 0.4546, 0.2728, 0.3011], ["Ga", 0.1856, 0.106, 0.3799], ["Ga", 0.5827, 0.7903, 0.6947], ["B", 0.5594, 0.8959, 0.2332], ["O", 0.3366, 0.8048, 0.4201], ["O", 0.3858, 0.0185, 0.8657], ["O", 0.4113, 0.9187, 0.5827], ["O", 0.0994, 0.6261, 0.5391], ["O", 0.0799, 0.5678, 0.33], ["O", 0.54, 0.0856, 0.3684], ["B", 0.8472, 0.9302, 0.7466], ["O", 0.9784, 0.0679, 0.8582], ["O", 0.6215, 0.4273, 0.6794], ["B", 0.3868, 0.5003, 0.2629], ["O", 0.92, 0.5857, 0.714], ["O", 0.5731, 0.7675, 0.5477], ["B", 0.6532, 0.5953, 0.2718], ["Ga", 0.9038, 0.8083, 0.3643], ["Ga", 0.5609, 0.4275, 0.3436], ["O", 0.5943, 0.7592, 0.4012], ["O", 0.8214, 0.6134, 0.641], ["B", 0.0885, 0.8283, 0.8096], ["B", 0.2649, 0.067, 0.6671], ["O", 0.0663, 0.5566, 0.7707], ["B", 0.9937, 0.6192, 0.7569], ["O", 0.4442, 0.7657, 0.8333], ["B", 0.3974, 0.0148, 0.3605], ["O", 0.1084, 0.8242, 0.5795], ["B", 0.0459, 0.1448, 0.5362], ["O", 0.5138, 0.2517, 0.8985], ["B", 0.6617, 0.8386, 0.3596], ["B", 0.9153, 0.674, 0.6797], ["O", 0.4836, 0.5212, 0.7108], ["O", 0.6413, 0.9418, 0.6464], ["O", 0.4718, 0.7712, 0.7467], ["O", 0.8872, 0.1016, 0.6521], ["O", 0.7777, 0.1499, 0.3597], ["O", 0.4665, 0.3142, 0.7438], ["B", 0.839, 0.183, 0.5456], ["O", 0.327, 0.6598, 0.5287], ["O", 0.4617, 0.6862, 0.6431], ["O", 0.801, 0.1404, 0.8087], ["O", 0.7217, 0.6753, 0.2334], ["B", 0.3706, 0.1769, 0.7491], ["O", 0.7513, 0.8297, 0.7176], ["O", 0.6344, 0.1627, 0.8553], ["B", 0.3279, 0.4173, 0.3909], ["O", 0.5206, 0.6547, 0.8876], ["O", 0.8119, 0.3667, 0.3082], ["Ga", 0.2769, 0.9085, 0.4529], ["O", 0.8392, 0.2975, 0.4457], ["O", 0.3398, 0.9273, 0.3213], ["O", 0.3119, 0.0414, 0.3915], ["O", 0.0052, 0.8134, 0.6783], ["O", 0.4472, 0.277, 0.5058], ["O", 0.985, 0.7141, 0.788], ["Ga", 0.505, 0.8337, 0.5987], ["O", 0.0576, 0.914, 0.8388], ["O", 0.2659, 0.448, 0.2888], ["O", 0.227, 0.8719, 0.8038], ["B", 0.7956, 0.5615, 0.5143], ["O", 0.4743, 0.621, 0.4762], ["O", 0.8116, 0.2863, 0.5323], ["O", 0.3434, 0.0156, 0.649], ["Ga", 0.6547, 0.6739, 0.4489], ["O", 0.0151, 0.7464, 0.3397], ["B", 0.7668, 0.0461, 0.6266], ["B", 0.2055, 0.6057, 0.5572], ["O", 0.1176, 0.2145, 0.578], ["O", 0.9936, 0.3112, 0.9028], ["B", 0.3932, 0.8628, 0.2926], ["O", 0.9357, 0.1617, 0.522], ["O", 0.8614, 0.8864, 0.5918], ["O", 0.6405, 0.4429, 0.5928], ["Ga", 0.2439, 0.5707, 0.3274], ["B", 0.6648, 0.0927, 0.8198], ["O", 0.9368, 0.0691, 0.7346], ["O", 0.1649, 0.077, 0.6352], ["Ga", 0.5126, 0.42, 0.5474], ["O", 0.4678, 0.4594, 0.3913], ["B", 0.9229, 0.1505, 0.6992], ["Ga", 0.0022, 0.926, 0.4684], ["O", 0.1883, 0.5343, 0.5992], ["O", 0.9033, 0.665, 0.5388], ["B", 0.9629, 0.9541, 0.8283], ["B", 0.3275, 0.0016, 0.8202], ["O", 0.2231, 0.2832, 0.3918], ["O", 0.4026, 0.0463, 0.4902], ["O", 0.011, 0.9741, 0.3999], ["O", 0.2828, 0.5274, 0.8591], ["O", 0.6305, 0.8538, 0.2129], ["O", 0.4853, 0.9454, 0.2537], ["O", 0.4187, 0.5158, 0.5591], ["O", 0.3835, 0.1185, 0.5714], ["O", 0.092, 0.0741, 0.5089], ["B", 0.3773, 0.0121, 0.5994], ["Ga", 0.3228, 0.5032, 0.6251], ["B", 0.4951, 0.8388, 0.79], ["B", 0.2487, 0.4529, 0.8166], ["O", 0.3623, 0.7302, 0.2945], ["O", 0.3559, 0.4839, 0.7845], ["B", 0.4179, 0.6504, 0.8589], ["O", 0.9185, 0.5389, 0.39], ["O", 0.2951, 0.5294, 0.3899], ["O", 0.5156, 0.5571, 0.2875], ["O", 0.6767, 0.5828, 0.5108], ["O", 0.7095, 0.5368, 0.3027], ["Ga", 0.4067, 0.6945, 0.4287], ["O", 0.7806, 0.6472, 0.408], ["B", 0.3235, 0.1909, 0.301], ["B", 0.409, 0.1439, 0.5213], ["Ga", 0.7955, 0.3121, 0.3826], ["O", 0.3734, 0.1215, 0.7934], ["B", 0.7912, 0.53, 0.3999], ["B", 0.5104, 0.144, 0.8727], ["O", 0.1143, 0.3506, 0.8029], ["B", 0.6926, 0.4945, 0.6373], ["B", 0.0439, 0.7072, 0.5522], ["O", 0.9464, 0.2804, 0.7081], ["B", 0.6431, 0.0514, 0.3564], ["Ga", 0.957, 0.2355, 0.8432], ["B", 0.1966, 0.2103, 0.6151], ["H", 0.6834, 0.7336, 0.2215], ["H", 0.7853, 0.4384, 0.2999], ["H", 0.2997, 0.4524, 0.1986], ["H", 0.911, 0.4095, 0.3001], ["H", 0.075, 0.404, 0.9018], ["H", 0.4925, 0.5682, 0.9048], ["H", 0.0446, 0.0871, 0.8845], ["H", 0.4227, 0.2255, 0.9116]]}, "structure_after_r2scan": {"lattice_angstrom": [[11.0, 0.0, 0.0], [-5.5, 9.526, 0.0], [0.0, 0.0, 27.209]], "sites_fractional": [["Mo", 0.2009, 0.6463, 0.0484], ["S", 0.8665, 0.3128, 0.9912], ["S", 0.8678, 0.3126, 0.1058], ["Mo", 0.3673, 0.9791, 0.0482], ["S", 0.034, 0.6456, 0.991], ["S", 0.0343, 0.6465, 0.1058], ["Mo", 0.2008, 0.1456, 0.0479], ["S", 0.8671, 0.8121, 0.9907], ["S", 0.8675, 0.8128, 0.1056], ["Mo", 0.3679, 0.4798, 0.0482], ["S", 0.034, 0.1456, 0.9905], ["S", 0.0342, 0.1458, 0.1053], ["Mo", 0.5342, 0.8127, 0.0485], ["S", 0.201, 0.4799, 0.991], ["S", 0.2007, 0.4788, 0.1056], ["Mo", 0.5347, 0.3128, 0.0483], ["S", 0.2008, 0.9788, 0.9905], ["S", 0.2006, 0.9794, 0.1055], ["Mo", 0.7005, 0.646, 0.0484], ["S", 0.368, 0.313, 0.9907], ["S", 0.3674, 0.3123, 0.1053], ["Mo", 0.8674, 0.979, 0.048], ["S", 0.5342, 0.6465, 0.991], ["S", 0.534, 0.646, 0.1059], ["Mo", 0.7011, 0.146, 0.0485], ["S", 0.3676, 0.8126, 0.9909], ["S", 0.3676, 0.813, 0.1058], ["Mo", 0.8674, 0.4793, 0.0486], ["S", 0.5346, 0.1457, 0.9912], ["S", 0.5341, 0.1458, 0.1058], ["Mo", 0.0341, 0.8127, 0.0481], ["S", 0.7014, 0.4798, 0.9911], ["S", 0.7005, 0.4794, 0.1059], ["Mo", 0.0338, 0.3125, 0.048], ["S", 0.7006, 0.9793, 0.9907], ["S", 0.7016, 0.9794, 0.1055], ["O", 0.733, 0.1003, 0.5834], ["Ga", 0.7296, 0.7809, 0.5486], ["O", 0.0732, 0.8332, 0.4695], ["O", 0.6587, 0.4067, 0.3943], ["B", 0.9913, 0.6289, 0.3569], ["O", 0.3565, 0.4599, 0.2161], ["O", 0.1759, 0.1106, 0.3138], ["O", 0.7883, 0.8476, 0.484], ["B", 0.5451, 0.373, 0.7105], ["O", 0.559, 0.9907, 0.8011], ["O", 0.5869, 0.926, 0.3469], ["O", 0.2748, 0.4665, 0.7014], ["O", 0.7515, 0.8443, 0.3412], ["Ga", 0.986, 0.884, 0.6219], ["O", 0.9211, 0.9197, 0.7845], ["O", 0.3167, 0.3272, 0.6232], ["B", 0.4276, 0.6434, 0.5323], ["B", 0.796, 0.356, 0.4907], ["O", 0.2599, 0.1351, 0.7173], ["B", 0.3742, 0.4537, 0.7285], ["O", 0.7769, 0.4722, 0.4887], ["Ga", 0.1146, 0.4466, 0.7341], ["O", 0.4357, 0.2755, 0.3082], ["Ga", 0.1669, 0.1096, 0.3851], ["Ga", 0.5919, 0.8197, 0.6993], ["B", 0.5045, 0.8808, 0.231], ["O", 0.3194, 0.8115, 0.4256], ["O", 0.4205, 0.0671, 0.8699], ["O", 0.3741, 0.8953, 0.5958], ["O", 0.0834, 0.6296, 0.5499], ["O", 0.0564, 0.5681, 0.3348], ["O", 0.5237, 0.0933, 0.3745], ["B", 0.8752, 0.9601, 0.7436], ["O", 0.007, 0.0845, 0.8514], ["O", 0.6549, 0.3998, 0.6821], ["B", 0.3504, 0.4893, 0.2645], ["O", 0.9444, 0.6046, 0.7184], ["O", 0.5564, 0.7782, 0.5513], ["B", 0.6164, 0.598, 0.2748], ["Ga", 0.8829, 0.8121, 0.3672], ["Ga", 0.5414, 0.4337, 0.349], ["O", 0.5762, 0.7654, 0.4048], ["O", 0.8237, 0.6198, 0.6482], ["B", 0.1037, 0.8221, 0.8237], ["B", 0.2422, 0.0737, 0.6727], ["O", 0.1261, 0.5971, 0.7627], ["B", 0.0316, 0.6405, 0.7584], ["O", 0.4883, 0.7734, 0.8399], ["B", 0.3806, 0.0213, 0.3674], ["O", 0.0915, 0.8353, 0.5841], ["B", 0.0254, 0.1537, 0.5389], ["O", 0.5446, 0.313, 0.886], ["B", 0.6437, 0.8467, 0.3636], ["B", 0.9217, 0.6848, 0.6857], ["O", 0.483, 0.4552, 0.7043], ["O", 0.6282, 0.9627, 0.6515], ["O", 0.4834, 0.7827, 0.7529], ["O", 0.8738, 0.1246, 0.6531], ["O", 0.7611, 0.1628, 0.3607], ["O", 0.4961, 0.2665, 0.7445], ["B", 0.8192, 0.1953, 0.5482], ["O", 0.3072, 0.662, 0.5328], ["O", 0.4761, 0.6974, 0.6499], ["O", 0.8043, 0.1337, 0.8086], ["O", 0.6809, 0.6764, 0.2355], ["B", 0.3622, 0.1618, 0.7522], ["O", 0.7631, 0.8619, 0.7195], ["O", 0.6574, 0.2115, 0.843], ["B", 0.3079, 0.4222, 0.3953], ["O", 0.5635, 0.6227, 0.8682], ["O", 0.7791, 0.3761, 0.3104], ["Ga", 0.2583, 0.9121, 0.4596], ["O", 0.8087, 0.2979, 0.4494], ["O", 0.3225, 0.9353, 0.3279], ["O", 0.2953, 0.0483, 0.3983], ["O", 0.9976, 0.8267, 0.6839], ["O", 0.4289, 0.2739, 0.5202], ["O", 0.0128, 0.7145, 0.7957], ["Ga", 0.4963, 0.8389, 0.605], ["O", 0.0584, 0.9035, 0.8487], ["O", 0.2293, 0.4483, 0.2892], ["O", 0.2431, 0.8651, 0.8287], ["B", 0.7791, 0.5721, 0.5186], ["O", 0.4574, 0.6294, 0.4804], ["O", 0.7905, 0.2987, 0.5361], ["O", 0.3098, 0.0056, 0.659], ["Ga", 0.6385, 0.6833, 0.454], ["O", 0.9906, 0.7461, 0.3428], ["B", 0.7512, 0.0649, 0.6295], ["B", 0.1962, 0.6164, 0.5657], ["O", 0.0978, 0.2171, 0.5816], ["O", 0.0108, 0.3205, 0.8944], ["B", 0.3698, 0.867, 0.2985], ["O", 0.9202, 0.1793, 0.5255], ["O", 0.837, 0.8873, 0.5971], ["O", 0.6277, 0.4677, 0.6011], ["Ga", 0.2201, 0.5713, 0.3313], ["B", 0.6735, 0.1107, 0.8181], ["O", 0.9533, 0.1015, 0.7321], ["O", 0.1462, 0.0843, 0.6392], ["Ga", 0.46, 0.3928, 0.5699], ["O", 0.448, 0.4655, 0.3964], ["B", 0.9282, 0.179, 0.6982], ["Ga", 0.9811, 0.9293, 0.4728], ["O", 0.1929, 0.5557, 0.6096], ["O", 0.8876, 0.6687, 0.5456], ["B", 0.9925, 0.9641, 0.8261], ["B", 0.3339, 0.0073, 0.831], ["O", 0.2038, 0.2875, 0.395], ["O", 0.3843, 0.0441, 0.4988], ["O", 0.992, 0.9754, 0.4039], ["O", 0.317, 0.5285, 0.8503], ["O", 0.5566, 0.8259, 0.2062], ["O", 0.4502, 0.943, 0.2566], ["O", 0.4084, 0.5288, 0.5644], ["O", 0.3687, 0.1084, 0.5821], ["O", 0.0695, 0.082, 0.5113], ["B", 0.348, 0.9963, 0.6103], ["Ga", 0.3289, 0.5188, 0.6298], ["B", 0.5115, 0.848, 0.797], ["B", 0.2715, 0.4458, 0.8101], ["O", 0.3422, 0.7356, 0.3024], ["O", 0.3706, 0.4484, 0.7785], ["B", 0.4577, 0.6411, 0.8522], ["O", 0.8983, 0.543, 0.3953], ["O", 0.2754, 0.5339, 0.3936], ["O", 0.4776, 0.553, 0.2901], ["O", 0.6659, 0.5977, 0.5153], ["O", 0.6812, 0.5506, 0.3067], ["Ga", 0.3892, 0.7001, 0.4319], ["O", 0.7626, 0.6551, 0.4126], ["B", 0.3047, 0.1936, 0.3067], ["B", 0.3926, 0.1387, 0.5318], ["Ga", 0.7755, 0.3209, 0.386], ["O", 0.3251, 0.091, 0.7951], ["B", 0.7718, 0.5367, 0.4058], ["B", 0.5406, 0.1973, 0.8658], ["O", 0.1317, 0.3618, 0.7965], ["B", 0.7006, 0.4947, 0.6432], ["B", 0.0278, 0.7128, 0.5592], ["O", 0.9619, 0.3128, 0.7063], ["B", 0.6267, 0.0611, 0.3602], ["Ga", 0.9726, 0.2408, 0.8353], ["B", 0.188, 0.2101, 0.6131], ["H", 0.6317, 0.7201, 0.2202], ["H", 0.7629, 0.4543, 0.3014], ["H", 0.2669, 0.4225, 0.2], ["H", 0.8682, 0.3969, 0.2964], ["H", 0.0925, 0.4131, 0.8939], ["H", 0.541, 0.5279, 0.8756], ["H", 0.0507, 0.0976, 0.8834], ["H", 0.4617, 0.2846, 0.9057]]}, "definitions": "The barrier for holes is the channel's valence edge less the insulator's, and that for electrons is the insulator's conduction edge less the channel's. By our own rule, the glass's valence edge passes over one filled level for every 20 anions, which in oxides usually puts it 0.2 to 0.7 eV under the highest, and with nitrogen can put it further. Its conduction edge passes over up to as many empty levels that are spread over fewer than ten atoms.", "run_times": ["r²SCAN and HSE06 on the channel in our DFT code, 2 runs (3 to 12 atoms): 8 to 30 s each on 16 vCPUs (AMD EPYC, Intel Xeon).", "melt, quench and vibrations of the glass with PET-MAD, 6 runs (125 atoms): 2,180 to 3,093 s each on 4 vCPUs (AMD EPYC).", "r²SCAN relaxation of the glass in our DFT code, 6 runs (125 atoms): 155 to 1,099 s each on 16 vCPUs (AMD EPYC, Intel Xeon).", "levels of the glass in our DFT code, once with HSE06 and twice with dielectric-dependent PBE0, 6 runs (125 atoms): 284 to 524 s each on 16 vCPUs (AMD EPYC).", "melt and quench of the film with PET-MAD, 16 runs (152 atoms): 1,976 to 7,142 s each on 4 vCPUs (AMD EPYC).", "relaxation of the sheet on the film with PET-MAD and D3, 16 runs (188 atoms): 478 to 788 s each on 4 vCPUs (AMD EPYC, Intel Xeon).", "r²SCAN+rVV10 relaxation of the stack in our DFT code, 16 runs (188 atoms): 61 to 130 s each on 16 vCPUs (AMD EPYC)."]}